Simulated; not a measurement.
{"formula": "RhPd7Pt4", "space_group": "P-3m1", "property": "electric field gradients and quadrupole couplings", "method": {"name": "r²SCAN", "program": "dft", "known_error": "In our tests on 74 crystals, none a known magnet or with a U, 83 quadrupole couplings lay typically 10% from the measured ones, but small ones can be far off, and in four salts with nearly degenerate d orbitals Fe's Mössbauer splittings were mostly 1.6 to 3 times too large."}, "notes": ["Spin–orbit coupling is left out, which can move the gradients at and beside Pt. In our tests it moved some heavy elements' by next to nothing, and Bi's in Bi₂Se₃ by over half.", "The gradients are those of the magnetic state, whose order, uneven filling of the orbitals or slight distortion can give a site a gradient or an asymmetry that the structure's symmetry forbids.", "The remaining notes are on the crystal's structure and ground state.", "A non-collinear magnetic order, of which none was calculated, may be lower.", "The magnetic orders were compared without spin–orbit coupling, which is strong on Rh, and can change which is lowest.", "r²SCAN can give a metal moments that are too large, or that the real one lacks, and can choose the wrong order."], "caution": "Some of these results are doubtful; see the notes after them.", "structure": {"cell": {"a": 2.755, "c": 27.332}, "sites": [["Rh", "1a", 0, 0, 0], ["Pd", "1b", 0, 0, 0.5], ["Pd", "2c", 0, 0, 0.2496], ["Pd", "2d", "1/3", "2/3", 0.0807], ["Pd", "2d", "1/3", "2/3", 0.3323], ["Pt", "2d", "1/3", "2/3", 0.5837], ["Pt", "2d", "1/3", "2/3", 0.8347]], "relaxed_in": "r²SCAN", "starting_structure": "a calculated one from the Alexandria database"}, "values": {"sites": null}, "ground_state": {"method": "r²SCAN", "program": "dft", "energy_above_hull_meV_per_atom": 19, "magnetic_order": "ferromagnetic", "kind_of_order_is_decided_in_this_method": false}, "notes_on_the_results": {"notes": ["The gradients are for atoms at rest. Vzz is the tensor's principal value of largest size, in 10²¹ V/m², and η its asymmetry. A site's number counts its element's sites in the structure's order. None is given as a value, since a gradient at Pt didn't settle.", "The gradient at Pt1 didn't settle, since its Vzz of about +0.67 changes by 1.39 on a coarser mesh of k-points.", "The gradient at Pt2 didn't settle, since its Vzz of about −1.24 changes by 0.89 on a coarser mesh of k-points.", "Vzz at other sites: Rh +0.43, Pd1 −0.42, Pd2 −0.47, Pd3 +2.77, Pd4 −0.48. Vzz at Rh is unsure, since it changes much with the k-points.", "At another element's site that isn't called unsure, a coarser mesh of k-points may change the gradient by up to a quarter, or by 0.04 × 10²¹ V/m² where it is small.", "The remaining notes are on the crystal's structure and ground state.", "The magnetic order is undecided, since the lowest states are too close to rank with confidence."]}, "run_times": {"this_property": ["r²SCAN single point with electric field gradients, 2 runs (12 atoms, spin-polarised, 800 eV cutoff): 93 s (648 k-points) and 2.9 min (1,152 k-points) on 16 vCPUs."]}}